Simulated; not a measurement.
{"series": "on several surfaces: Si₂Cl₆ binds at X–H and loses Cl as HCl", "what_changes": "the surface", "about": "These values are gathered from the members' own records, and the series may have further members that aren't given here. A pair of members is compared in the methods that have both. The methods disagree on it if two put it in opposite orders, each by more than any stated margin, and it's otherwise too close to tell if one is within that margin. Signs are counted likewise. A percentage is null where the mean size is within the margin. Agreement between methods doesn't show that they're right.", "quantities": [{"quantity": "the barrier from the lowest earlier minimum on the surface to the saddle, in eV"}, {"quantity": "the largest rise on the whole way from the reactants to the products, any desorption included, in eV"}, {"quantity": "the saddle's energy from the gas, in eV"}, {"quantity": "the adsorption energy, in eV", "methods_and_checks": [{"for": ["AlN(10-10), with one OH on each top Al and one H on each top N", "GaAs(110), with one OH on each top Ga and one H on each top As", "GaN(0001), with OH on three in four of the top Ga atoms and H₂O on the rest", "TiN(111), with a full layer of NH in the places of the next N", "TiN(111), with a full layer of O in the places of the next N, and H on one O in three", "amorphous Al₂O₃ with 7.2 OH per nm²", "amorphous InGaZnO₄ with 6.9 OH per nm²", "hydroxylated anatase TiO₂(001), with 4.7 terminal OH per nm²", "hydroxylated bixbyite In₂O₃(111), with 3.4 bridging OH per nm²", "hydroxylated bixbyite Y₂O₃(111), with 3.1 bridging OH per nm²", "hydroxylated hexagonal La₂O₃(0001), with 10.0 OH per nm²", "hydroxylated monoclinic HfO₂(-111), with 2.3 terminal OH and 2.3 bridging OH per nm²", "hydroxylated monoclinic HfO₂(001), with 7.6 bridging OH per nm²", "hydroxylated rutile SnO₂(110), with 4.7 terminal OH and 4.7 bridging OH per nm²", "hydroxylated wurtzite ZnO(10-10), with 3.0 terminal OH, 3.0 bridging OH and 3.0 H₂O per nm²", "hydroxylated α-Al₂O₃(0001), with 15.3 bridging OH per nm²", "hydroxylated β-Ga₂O₃(010), with 5.8 terminal OH and 5.8 bridging OH per nm²", "zinc-blende ZnS(110), with one H₂S for each top Zn, a third of them split into SH and H"], "about": "Plane-wave PAW DFT on slabs in the DFT code, with no zero-point terms. A learned potential proposed the structures, r²SCAN+rVV10 converged them, and any other method is a single point on those. This sort of step missed our check against measurements. Against 4 measured apparent activation energies, of silanes with silica's OH and of water with Al–CH₃, with zero-point terms added, r²SCAN+rVV10 was off by 0.27 eV on average (31% of their mean size), and too low in 2. On the same structures the error was 0.26 eV (30%) in HSE06-D3(BJ), 0.28 eV (33%) in rev-vdW-DF2, 0.48 eV (56%) in RPBE. Of 5 differences over 0.3 eV between those cases, r²SCAN+rVV10 had the right sign in 3, and was off by 0.45 eV (55%) on average. One reference was measured in supercritical CO₂, and one is our slope through two measured rates. No barrier of a metal precursor, or on a nitride, was checked. As a rough test of energies, one molecule's ligand exchanges in r²SCAN+rVV10 released this share of a whole cycle's measured heat, which includes the film's condensation: 72% for Al₂O₃. RPBE has no dispersion term, so can put a state that dispersion binds, as it does a large adsorbed molecule, far too high. The methods' agreement is therefore also counted without it."}, {"for": ["Ge(100)-(2×1), with one H on each dimer atom", "Si₀.₅Ge₀.₅(100)-(2×1), with one H on each dimer atom"], "about": "Plane-wave PAW DFT on slabs in the DFT code, with no zero-point terms. A learned potential proposed the structures, r²SCAN+rVV10 converged them, and any other method is a single point on those. This sort of step hasn't been checked against measurements. Where 17 of our saddles' energies from the gas were set against experiments, mostly for small molecules on silicon and metals, r²SCAN+rVV10 was off by 0.38 eV on average (70% of their mean size), and too low in 16. On the same structures the error was 0.30 eV (55%) in rev-vdW-DF2, 0.28 eV (51%) in RPBE. RPBE has no dispersion term, so can put a state that dispersion binds, as it does a large adsorbed molecule, far too high. The methods' agreement is therefore also counted without it."}, {"for": ["Ge(100)-(2×1), with one OH and one H on each dimer, and every OH on the same side of the row", "Ge(100)-(2×1), with one SH and one H on each dimer, and every SH on the same side of the row", "Si₀.₅Ge₀.₅(100), with OH on each dimer's Si and H on its Ge, on alternate sides of the row", "amorphous SiO₂ with 4.1 OH per nm²", "α-cristobalite SiO₂(101) with 4.9 NH₂ per nm²", "α-cristobalite SiO₂(101) with 4.9 single silanols per nm²", "α-quartz SiO₂(0001) with 9.7 geminal silanols per nm²", "β-Si₃N₄(0001) with 6.0 NH₂ and 6.0 NH per nm²"], "about": "Plane-wave PAW DFT on slabs in the DFT code, with no zero-point terms. A learned potential proposed the structures, r²SCAN+rVV10 converged them, and any other method is a single point on those. This sort of step missed our check against measurements. Against 4 measured apparent activation energies, of silanes with silica's OH and of water with Al–CH₃, with zero-point terms added, r²SCAN+rVV10 was off by 0.27 eV on average (31% of their mean size), and too low in 2. On the same structures the error was 0.26 eV (30%) in HSE06-D3(BJ), 0.28 eV (33%) in rev-vdW-DF2, 0.48 eV (56%) in RPBE. Of 5 differences over 0.3 eV between those cases, r²SCAN+rVV10 had the right sign in 3, and was off by 0.45 eV (55%) on average. One reference was measured in supercritical CO₂, and one is our slope through two measured rates. No barrier of a metal precursor, or on a nitride, was checked. As a rough test of energies, one molecule's ligand exchanges in r²SCAN+rVV10 released this share of a whole cycle's measured heat, which includes the film's condensation: 72% for Al₂O₃. RPBE has no dispersion term, so can put a state that dispersion binds, as it does a large adsorbed molecule, far too high. The methods' agreement is therefore also counted without it. A value “on a cluster” is a hybrid's on the slab, corrected to the named method on a cluster that is cut from it, and so isn't independent of that hybrid's."}, {"for": ["Ge(111), with one H on each top Ge atom", "Si(100)-(2×1), with one H on each dimer atom"], "about": "Plane-wave PAW DFT on slabs in the DFT code, with no zero-point terms. A learned potential proposed the structures, r²SCAN+rVV10 converged them, and any other method is a single point on those. This sort of step hasn't been checked against measurements. Where 17 of our saddles' energies from the gas were set against experiments, mostly for small molecules on silicon and metals, r²SCAN+rVV10 was off by 0.38 eV on average (70% of their mean size), and too low in 16. On the same structures the error was 0.30 eV (55%) in rev-vdW-DF2, 0.28 eV (51%) in RPBE. RPBE has no dispersion term, so can put a state that dispersion binds, as it does a large adsorbed molecule, far too high. The methods' agreement is therefore also counted without it. A value “on a cluster” is a hybrid's on the slab, corrected to the named method on a cluster that is cut from it, and so isn't independent of that hybrid's."}], "members": [{"member": "AlN(10-10), with one OH on each top Al and one H on each top N", "note": "Its own record lists a doubt.", "r²SCAN+rVV10": -0.67, "HSE06-D3(BJ)": -0.82, "rev-vdW-DF2": -0.52, "RPBE": 0.77, "ωB97M-V": -0.77}, {"member": "GaAs(110), with one OH on each top Ga and one H on each top As", "note": "Its own record lists a doubt.", "r²SCAN+rVV10": -0.85, "HSE06-D3(BJ)": -1.03, "rev-vdW-DF2": -0.72, "RPBE": 0.73, "ωB97M-V": -0.97}, {"member": "GaN(0001), with OH on three in four of the top Ga atoms and H₂O on the rest", "note": "Its own record lists a doubt. In its adsorbed state a bond of the surface's own has already changed. ", "r²SCAN+rVV10": -0.65, "HSE06-D3(BJ)": -0.82, "rev-vdW-DF2": -0.46, "RPBE": 1.32, "ωB97M-V": -0.5}, {"member": "Ge(100)-(2×1), with one H on each dimer atom", "r²SCAN+rVV10": -0.5, "HSE06-D3(BJ)": -0.75, "rev-vdW-DF2": -0.43, "RPBE": 0.64, "ωB97M-V": -0.67}, {"member": "Ge(100)-(2×1), with one OH and one H on each dimer, and every OH on the same side of the row", "note": "Its own record lists a doubt. In its adsorbed state a bond of the gas is already over 20% longer.", "r²SCAN+rVV10": -0.79, "CCSD(T) on a cluster": -0.76, "HSE06-D3(BJ)": -0.89, "rev-vdW-DF2": -0.75, "RPBE": 0.74, "ωB97M-V": -0.91}, {"member": "Ge(100)-(2×1), with one SH and one H on each dimer, and every SH on the same side of the row", "r²SCAN+rVV10": -0.41, "CCSD(T) on a cluster": -0.48, "HSE06-D3(BJ)": -0.57, "rev-vdW-DF2": -0.38, "RPBE": 0.26, "ωB97M-V": -0.48}, {"member": "Ge(111), with one H on each top Ge atom", "r²SCAN+rVV10": -0.33, "HSE06-D3(BJ)": -0.56, "rev-vdW-DF2": -0.32, "RPBE": 0.37, "ωB97M-V on a cluster": -0.53}, {"member": "Si(100)-(2×1), with one H on each dimer atom", "r²SCAN+rVV10": -0.46, "CCSD(T) on a cluster": -0.63, "HSE06-D3(BJ)": -0.69, "rev-vdW-DF2": -0.46, "RPBE": 0.56, "ωB97M-V": -0.64}, {"member": "Si₀.₅Ge₀.₅(100), with OH on each dimer's Si and H on its Ge, on alternate sides of the row", "r²SCAN+rVV10": -0.57, "CCSD(T) on a cluster": -0.65, "HSE06-D3(BJ)": -0.71, "rev-vdW-DF2": -0.5, "RPBE": 0.6, "ωB97M-V": -0.7}, {"member": "Si₀.₅Ge₀.₅(100)-(2×1), with one H on each dimer atom", "r²SCAN+rVV10": -0.49, "HSE06-D3(BJ)": -0.72, "rev-vdW-DF2": -0.45, "RPBE": 0.58, "ωB97M-V": -0.66}, {"member": "TiN(111), with a full layer of NH in the places of the next N", "note": "Its own record lists a doubt.", "r²SCAN+rVV10": -0.53, "rev-vdW-DF2": -0.46, "RPBE": 0.42}, {"member": "TiN(111), with a full layer of O in the places of the next N, and H on one O in three", "r²SCAN+rVV10": -0.72, "rev-vdW-DF2": -0.61, "RPBE": 0.44}, {"member": "amorphous Al₂O₃ with 7.2 OH per nm²", "note": "Its own record lists a doubt. In its adsorbed state a bond of the surface's own has already changed. It lies at whichever site of one amorphous patch its own search chose, so a difference from another member can be that of their sites.", "r²SCAN+rVV10": -1.35, "HSE06-D3(BJ)": -1.58, "rev-vdW-DF2": -1.09, "RPBE": 0.54, "ωB97M-V": -1.5}, {"member": "amorphous InGaZnO₄ with 6.9 OH per nm²", "note": "Its own record lists a doubt. It lies at whichever site of one amorphous patch its own search chose, so a difference from another member can be that of their sites.", "r²SCAN+rVV10": -1.35, "HSE06-D3(BJ)": -1.48, "rev-vdW-DF2": -1.08, "RPBE": 0.74, "ωB97M-V": -1.39}, {"member": "amorphous SiO₂ with 4.1 OH per nm²", "note": "It lies at whichever site of one amorphous patch its own search chose, so a difference from another member can be that of their sites.", "r²SCAN+rVV10": -0.77, "CCSD(T) on a cluster": -0.81, "HSE06-D3(BJ)": -0.97, "rev-vdW-DF2": -0.7, "RPBE": 0.47, "ωB97M-V": -0.84}, {"member": "hydroxylated anatase TiO₂(001), with 4.7 terminal OH per nm²", "note": "Its own record lists a doubt. Its largest rise ends at a product far above its lowest. ", "r²SCAN+rVV10": -0.64, "HSE06-D3(BJ)": -0.8, "rev-vdW-DF2": -0.48, "RPBE": 0.48, "ωB97M-V": -0.71}, {"member": "hydroxylated bixbyite In₂O₃(111), with 3.4 bridging OH per nm²", "note": "Its own record lists a doubt. In its adsorbed state a bond of the surface's own has already changed.", "r²SCAN+rVV10": -1.97, "HSE06-D3(BJ)": -2.24, "rev-vdW-DF2": -1.56, "RPBE": 0.14, "ωB97M-V": -2.05}, {"member": "hydroxylated bixbyite Y₂O₃(111), with 3.1 bridging OH per nm²", "note": "Its own record lists a doubt. In its adsorbed state a bond of the surface's own has already changed. In its adsorbed state a bond of the gas is already over 20% longer.", "r²SCAN+rVV10": -2.72, "HSE06-D3(BJ)": -3.13, "rev-vdW-DF2": -2.33, "RPBE": -0.75, "ωB97M-V": -2.78}, {"member": "hydroxylated hexagonal La₂O₃(0001), with 10.0 OH per nm²", "note": "Its own record lists a doubt. In its adsorbed state a bond of the surface's own has already changed. A deeper minimum, in which a bond had already parted, isn't counted. Its path starts with a bond already parted, so its barrier may be only a later part's. Its largest rise ends at a product far above its lowest.", "r²SCAN+rVV10": -2.65, "HSE06-D3(BJ)": -3.05, "rev-vdW-DF2": -2.37, "RPBE": -0.84, "ωB97M-V": -2.68}, {"member": "hydroxylated monoclinic HfO₂(-111), with 2.3 terminal OH and 2.3 bridging OH per nm²", "note": "Its own record lists a doubt. Its barrier is out of a deeper well, in which a ligand has passed to the surface. ", "r²SCAN+rVV10": -1.65, "HSE06-D3(BJ)": -1.98, "rev-vdW-DF2": -1.25, "RPBE": 0.55, "ωB97M-V": -1.72}, {"member": "hydroxylated monoclinic HfO₂(001), with 7.6 bridging OH per nm²", "note": "Its own record lists a doubt.", "r²SCAN+rVV10": -2.19, "HSE06-D3(BJ)": -2.46, "rev-vdW-DF2": -1.79, "RPBE": 0.25, "ωB97M-V": -2.4}, {"member": "hydroxylated rutile SnO₂(110), with 4.7 terminal OH and 4.7 bridging OH per nm²", "note": "Its own record lists a doubt.", "r²SCAN+rVV10": -0.63, "HSE06-D3(BJ)": -0.75, "rev-vdW-DF2": -0.48, "RPBE": 0.59, "ωB97M-V": -0.7}, {"member": "hydroxylated wurtzite ZnO(10-10), with 3.0 terminal OH, 3.0 bridging OH and 3.0 H₂O per nm²", "note": "Its own record lists a doubt. ", "r²SCAN+rVV10": -1.12, "HSE06-D3(BJ)": -1.18, "rev-vdW-DF2": -0.8, "RPBE": 0.76, "ωB97M-V": -1.16}, {"member": "hydroxylated α-Al₂O₃(0001), with 15.3 bridging OH per nm²", "note": "Its own record lists a doubt. In its adsorbed state a bond of the surface's own has already changed. ", "r²SCAN+rVV10": -0.59, "HSE06-D3(BJ)": -0.86, "rev-vdW-DF2": -0.52, "RPBE": 1.11, "ωB97M-V": -0.66}, {"member": "hydroxylated β-Ga₂O₃(010), with 5.8 terminal OH and 5.8 bridging OH per nm²", "note": "Its own record lists a doubt. ", "r²SCAN+rVV10": -0.88, "HSE06-D3(BJ)": -0.99, "rev-vdW-DF2": -0.62, "RPBE": 0.99, "ωB97M-V": -1.03}, {"member": "zinc-blende ZnS(110), with one H₂S for each top Zn, a third of them split into SH and H", "r²SCAN+rVV10": -0.49, "HSE06-D3(BJ)": -0.63, "rev-vdW-DF2": -0.43, "RPBE": 0.48, "ωB97M-V": -0.6}, {"member": "α-cristobalite SiO₂(101) with 4.9 NH₂ per nm²", "note": "Its own record lists a doubt.", "r²SCAN+rVV10": -0.92, "CCSD(T) on a cluster": -0.89, "HSE06-D3(BJ)": -1.06, "rev-vdW-DF2": -0.79, "RPBE": 0.75, "ωB97M-V": -0.97}, {"member": "α-cristobalite SiO₂(101) with 4.9 single silanols per nm²", "r²SCAN+rVV10": -0.6, "CCSD(T) on a cluster": -0.65, "HSE06-D3(BJ)": -0.68, "rev-vdW-DF2": -0.48, "RPBE": 0.51, "ωB97M-V": -0.66}, {"member": "α-quartz SiO₂(0001) with 9.7 geminal silanols per nm²", "note": "Its own record lists a doubt.", "r²SCAN+rVV10": -0.55, "CCSD(T) on a cluster": -0.59, "HSE06-D3(BJ)": -0.58, "rev-vdW-DF2": -0.43, "RPBE": 0.47, "ωB97M-V": -0.59}, {"member": "β-Si₃N₄(0001) with 6.0 NH₂ and 6.0 NH per nm²", "note": "Its own record lists a doubt.", "r²SCAN+rVV10": -0.78, "CCSD(T) on a cluster": -0.75, "HSE06-D3(BJ)": -1.04, "rev-vdW-DF2": -0.69, "RPBE": 0.84, "ωB97M-V": -0.82}], "agreement": {"margin": 0.03, "all methods but RPBE and CCSD(T) on a cluster and ωB97M-V on a cluster": {"on_each_member's_sign": {"agree": 30, "disagree": 0}, "on_each_pair's_order": {"agree": 355, "disagree": 28, "too_close_to_tell": 52}}, "all methods": {"on_each_member's_sign": {"agree": 2, "disagree": 28}, "on_each_pair's_order": {"agree": 172, "disagree": 209, "too_close_to_tell": 54}}, "rev-vdW-DF2 against r²SCAN+rVV10": {"on_each_member's_sign": {"agree": 30, "disagree": 0}, "on_each_pair's_order": {"agree": 371, "disagree": 8, "too_close_to_tell": 56}, "mean_difference": 0.162, "mean_absolute_difference_as_percent_of_the_mean_size": 16.9, "mean_absolute_difference_in_changes_between_members_as_percent_of_their_mean_size": 21.7}, "HSE06-D3(BJ) against r²SCAN+rVV10": {"on_each_member's_sign": {"agree": 28, "disagree": 0}, "on_each_pair's_order": {"agree": 333, "disagree": 12, "too_close_to_tell": 33}, "mean_difference": -0.195, "mean_absolute_difference_as_percent_of_the_mean_size": 19.8, "mean_absolute_difference_in_changes_between_members_as_percent_of_their_mean_size": 15.6}, "ωB97M-V against r²SCAN+rVV10": {"on_each_member's_sign": {"agree": 27, "disagree": 0}, "on_each_pair's_order": {"agree": 305, "disagree": 12, "too_close_to_tell": 34}, "mean_difference": -0.0859, "mean_absolute_difference_as_percent_of_the_mean_size": 9.6, "mean_absolute_difference_in_changes_between_members_as_percent_of_their_mean_size": 10.6}, "RPBE against r²SCAN+rVV10": {"on_each_member's_sign": {"agree": 2, "disagree": 28}, "on_each_pair's_order": {"agree": 194, "disagree": 184, "too_close_to_tell": 57}, "mean_difference": 1.48, "mean_absolute_difference_as_percent_of_the_mean_size": 153.8, "mean_absolute_difference_in_changes_between_members_as_percent_of_their_mean_size": 84.5}, "CCSD(T) on a cluster against r²SCAN+rVV10": {"on_each_member's_sign": {"agree": 9, "disagree": 0}, "on_each_pair's_order": {"agree": 28, "disagree": 1, "too_close_to_tell": 7}, "mean_difference": -0.04, "mean_absolute_difference_as_percent_of_the_mean_size": 9.2, "mean_absolute_difference_in_changes_between_members_as_percent_of_their_mean_size": 36.3}}}, {"quantity": "the reaction energy, in eV", "methods_and_checks": [{"for": ["AlN(10-10), with one OH on each top Al and one H on each top N", "GaAs(110), with one OH on each top Ga and one H on each top As", "GaN(0001), with OH on three in four of the top Ga atoms and H₂O on the rest", "TiN(111), with a full layer of NH in the places of the next N", "TiN(111), with a full layer of O in the places of the next N, and H on one O in three", "amorphous Al₂O₃ with 7.2 OH per nm²", "amorphous InGaZnO₄ with 6.9 OH per nm²", "hydroxylated anatase TiO₂(001), with 4.7 terminal OH per nm²", "hydroxylated bixbyite In₂O₃(111), with 3.4 bridging OH per nm²", "hydroxylated bixbyite Y₂O₃(111), with 3.1 bridging OH per nm²", "hydroxylated hexagonal La₂O₃(0001), with 10.0 OH per nm²", "hydroxylated monoclinic HfO₂(-111), with 2.3 terminal OH and 2.3 bridging OH per nm²", "hydroxylated monoclinic HfO₂(001), with 7.6 bridging OH per nm²", "hydroxylated rutile SnO₂(110), with 4.7 terminal OH and 4.7 bridging OH per nm²", "hydroxylated wurtzite ZnO(10-10), with 3.0 terminal OH, 3.0 bridging OH and 3.0 H₂O per nm²", "hydroxylated α-Al₂O₃(0001), with 15.3 bridging OH per nm²", "hydroxylated β-Ga₂O₃(010), with 5.8 terminal OH and 5.8 bridging OH per nm²", "zinc-blende ZnS(110), with one H₂S for each top Zn, a third of them split into SH and H"], "about": "Plane-wave PAW DFT on slabs in the DFT code, with no zero-point terms. A learned potential proposed the structures, r²SCAN+rVV10 converged them, and any other method is a single point on those. This sort of step missed our check against measurements. Against 4 measured apparent activation energies, of silanes with silica's OH and of water with Al–CH₃, with zero-point terms added, r²SCAN+rVV10 was off by 0.27 eV on average (31% of their mean size), and too low in 2. On the same structures the error was 0.26 eV (30%) in HSE06-D3(BJ), 0.28 eV (33%) in rev-vdW-DF2, 0.48 eV (56%) in RPBE. Of 5 differences over 0.3 eV between those cases, r²SCAN+rVV10 had the right sign in 3, and was off by 0.45 eV (55%) on average. One reference was measured in supercritical CO₂, and one is our slope through two measured rates. No barrier of a metal precursor, or on a nitride, was checked. As a rough test of energies, one molecule's ligand exchanges in r²SCAN+rVV10 released this share of a whole cycle's measured heat, which includes the film's condensation: 72% for Al₂O₃. RPBE has no dispersion term, so can put a state that dispersion binds, as it does a large adsorbed molecule, far too high. The methods' agreement is therefore also counted without it."}, {"for": ["Ge(100)-(2×1), with one H on each dimer atom", "Si₀.₅Ge₀.₅(100)-(2×1), with one H on each dimer atom"], "about": "Plane-wave PAW DFT on slabs in the DFT code, with no zero-point terms. A learned potential proposed the structures, r²SCAN+rVV10 converged them, and any other method is a single point on those. This sort of step hasn't been checked against measurements. Where 17 of our saddles' energies from the gas were set against experiments, mostly for small molecules on silicon and metals, r²SCAN+rVV10 was off by 0.38 eV on average (70% of their mean size), and too low in 16. On the same structures the error was 0.30 eV (55%) in rev-vdW-DF2, 0.28 eV (51%) in RPBE. RPBE has no dispersion term, so can put a state that dispersion binds, as it does a large adsorbed molecule, far too high. The methods' agreement is therefore also counted without it."}, {"for": ["Ge(100)-(2×1), with one OH and one H on each dimer, and every OH on the same side of the row", "Ge(100)-(2×1), with one SH and one H on each dimer, and every SH on the same side of the row", "Si₀.₅Ge₀.₅(100), with OH on each dimer's Si and H on its Ge, on alternate sides of the row", "amorphous SiO₂ with 4.1 OH per nm²", "α-cristobalite SiO₂(101) with 4.9 NH₂ per nm²", "α-cristobalite SiO₂(101) with 4.9 single silanols per nm²", "α-quartz SiO₂(0001) with 9.7 geminal silanols per nm²", "β-Si₃N₄(0001) with 6.0 NH₂ and 6.0 NH per nm²"], "about": "Plane-wave PAW DFT on slabs in the DFT code, with no zero-point terms. A learned potential proposed the structures, r²SCAN+rVV10 converged them, and any other method is a single point on those. This sort of step missed our check against measurements. Against 4 measured apparent activation energies, of silanes with silica's OH and of water with Al–CH₃, with zero-point terms added, r²SCAN+rVV10 was off by 0.27 eV on average (31% of their mean size), and too low in 2. On the same structures the error was 0.26 eV (30%) in HSE06-D3(BJ), 0.28 eV (33%) in rev-vdW-DF2, 0.48 eV (56%) in RPBE. Of 5 differences over 0.3 eV between those cases, r²SCAN+rVV10 had the right sign in 3, and was off by 0.45 eV (55%) on average. One reference was measured in supercritical CO₂, and one is our slope through two measured rates. No barrier of a metal precursor, or on a nitride, was checked. As a rough test of energies, one molecule's ligand exchanges in r²SCAN+rVV10 released this share of a whole cycle's measured heat, which includes the film's condensation: 72% for Al₂O₃. RPBE has no dispersion term, so can put a state that dispersion binds, as it does a large adsorbed molecule, far too high. The methods' agreement is therefore also counted without it. A value “on a cluster” is a hybrid's on the slab, corrected to the named method on a cluster that is cut from it, and so isn't independent of that hybrid's."}, {"for": ["Ge(111), with one H on each top Ge atom", "Si(100)-(2×1), with one H on each dimer atom"], "about": "Plane-wave PAW DFT on slabs in the DFT code, with no zero-point terms. A learned potential proposed the structures, r²SCAN+rVV10 converged them, and any other method is a single point on those. This sort of step hasn't been checked against measurements. Where 17 of our saddles' energies from the gas were set against experiments, mostly for small molecules on silicon and metals, r²SCAN+rVV10 was off by 0.38 eV on average (70% of their mean size), and too low in 16. On the same structures the error was 0.30 eV (55%) in rev-vdW-DF2, 0.28 eV (51%) in RPBE. RPBE has no dispersion term, so can put a state that dispersion binds, as it does a large adsorbed molecule, far too high. The methods' agreement is therefore also counted without it. A value “on a cluster” is a hybrid's on the slab, corrected to the named method on a cluster that is cut from it, and so isn't independent of that hybrid's."}], "members": [{"member": "AlN(10-10), with one OH on each top Al and one H on each top N", "note": "Its own record lists a doubt. In RPBE another of its products lies lower.", "r²SCAN+rVV10": -0.96, "HSE06-D3(BJ)": -1.12, "rev-vdW-DF2": -0.82, "RPBE": 0.25, "ωB97M-V": -1.09}, {"member": "GaAs(110), with one OH on each top Ga and one H on each top As", "note": "Its own record lists a doubt.", "r²SCAN+rVV10": -0.87, "HSE06-D3(BJ)": -1.04, "rev-vdW-DF2": -0.79, "RPBE": 0.0, "ωB97M-V": -0.99}, {"member": "GaN(0001), with OH on three in four of the top Ga atoms and H₂O on the rest", "note": "Its own record lists a doubt. ", "r²SCAN+rVV10": -0.64, "HSE06-D3(BJ)": -0.77, "rev-vdW-DF2": -0.48, "RPBE": 0.61, "ωB97M-V": -0.75}, {"member": "Ge(100)-(2×1), with one H on each dimer atom", "r²SCAN+rVV10": 0.13, "HSE06-D3(BJ)": -0.23, "rev-vdW-DF2": 0.06, "RPBE": 0.79, "ωB97M-V": 0.02}, {"member": "Ge(100)-(2×1), with one OH and one H on each dimer, and every OH on the same side of the row", "note": "Its own record lists a doubt. In its adsorbed state a bond of the gas is already over 20% longer.", "r²SCAN+rVV10": -0.65, "CCSD(T) on a cluster": -0.79, "HSE06-D3(BJ)": -0.79, "rev-vdW-DF2": -0.6, "RPBE": 0.19, "ωB97M-V": -0.75}, {"member": "Ge(100)-(2×1), with one SH and one H on each dimer, and every SH on the same side of the row", "r²SCAN+rVV10": 0.01, "HSE06-D3(BJ)": -0.2, "rev-vdW-DF2": 0.0, "RPBE": 0.59, "ωB97M-V": -0.06}, {"member": "Ge(111), with one H on each top Ge atom", "r²SCAN+rVV10": 0.38, "HSE06-D3(BJ)": 0.0, "rev-vdW-DF2": 0.3, "RPBE": 1.06, "ωB97M-V on a cluster": 0.17}, {"member": "Si(100)-(2×1), with one H on each dimer atom", "r²SCAN+rVV10": 0.3, "HSE06-D3(BJ)": -0.07, "rev-vdW-DF2": 0.19, "RPBE": 0.99, "ωB97M-V": 0.18}, {"member": "Si₀.₅Ge₀.₅(100), with OH on each dimer's Si and H on its Ge, on alternate sides of the row", "r²SCAN+rVV10": -0.69, "HSE06-D3(BJ)": -0.86, "rev-vdW-DF2": -0.66, "RPBE": 0.01, "ωB97M-V": -0.81}, {"member": "Si₀.₅Ge₀.₅(100)-(2×1), with one H on each dimer atom", "r²SCAN+rVV10": 0.28, "HSE06-D3(BJ)": -0.1, "rev-vdW-DF2": 0.19, "RPBE": 0.97, "ωB97M-V": 0.17}, {"member": "TiN(111), with a full layer of NH in the places of the next N", "note": "Its own record lists a doubt.", "r²SCAN+rVV10": -0.69, "rev-vdW-DF2": -0.64, "RPBE": 0.62}, {"member": "TiN(111), with a full layer of O in the places of the next N, and H on one O in three", "r²SCAN+rVV10": -0.51, "rev-vdW-DF2": -0.43, "RPBE": 0.71}, {"member": "amorphous Al₂O₃ with 7.2 OH per nm²", "note": "Its own record lists a doubt. It lies at whichever site of one amorphous patch its own search chose, so a difference from another member can be that of their sites.", "r²SCAN+rVV10": -1.28, "HSE06-D3(BJ)": -1.47, "rev-vdW-DF2": -1.1, "RPBE": 0.04, "ωB97M-V": -1.4}, {"member": "amorphous InGaZnO₄ with 6.9 OH per nm²", "note": "Its own record lists a doubt. In RPBE another of its products lies lower. It lies at whichever site of one amorphous patch its own search chose, so a difference from another member can be that of their sites.", "r²SCAN+rVV10": -1.08, "HSE06-D3(BJ)": -1.19, "rev-vdW-DF2": -0.89, "RPBE": 0.12, "ωB97M-V": -1.19}, {"member": "amorphous SiO₂ with 4.1 OH per nm²", "note": "It lies at whichever site of one amorphous patch its own search chose, so a difference from another member can be that of their sites.", "r²SCAN+rVV10": -0.67, "HSE06-D3(BJ)": -0.8, "rev-vdW-DF2": -0.6, "RPBE": 0.09, "ωB97M-V": -0.73}, {"member": "hydroxylated anatase TiO₂(001), with 4.7 terminal OH per nm²", "note": "Its own record lists a doubt. Its largest rise ends at a product far above its lowest. ", "r²SCAN+rVV10": -0.65, "HSE06-D3(BJ)": -0.89, "rev-vdW-DF2": -0.52, "RPBE": 0.28, "ωB97M-V": -0.77}, {"member": "hydroxylated bixbyite In₂O₃(111), with 3.4 bridging OH per nm²", "note": "Its own record lists a doubt. In RPBE another of its products lies lower.", "r²SCAN+rVV10": -1.22, "HSE06-D3(BJ)": -1.55, "rev-vdW-DF2": -0.97, "RPBE": 0.34, "ωB97M-V": -1.35}, {"member": "hydroxylated bixbyite Y₂O₃(111), with 3.1 bridging OH per nm²", "note": "Its own record lists a doubt. In its adsorbed state a bond of the gas is already over 20% longer.", "r²SCAN+rVV10": -1.3, "HSE06-D3(BJ)": -1.65, "rev-vdW-DF2": -1.14, "RPBE": -0.22, "ωB97M-V": -1.36}, {"member": "hydroxylated hexagonal La₂O₃(0001), with 10.0 OH per nm²", "note": "Its own record lists a doubt. A deeper minimum, in which a bond had already parted, isn't counted. Its path starts with a bond already parted, so its barrier may be only a later part's. Its largest rise ends at a product far above its lowest.", "r²SCAN+rVV10": -2.13, "HSE06-D3(BJ)": -2.53, "rev-vdW-DF2": -1.9, "RPBE": -0.55, "ωB97M-V": -2.24}, {"member": "hydroxylated monoclinic HfO₂(-111), with 2.3 terminal OH and 2.3 bridging OH per nm²", "note": "Its value was withheld."}, {"member": "hydroxylated monoclinic HfO₂(001), with 7.6 bridging OH per nm²", "note": "Its own record lists a doubt.", "r²SCAN+rVV10": -1.86, "HSE06-D3(BJ)": -2.17, "rev-vdW-DF2": -1.59, "RPBE": 0.14, "ωB97M-V": -2.13}, {"member": "hydroxylated rutile SnO₂(110), with 4.7 terminal OH and 4.7 bridging OH per nm²", "note": "Its own record lists a doubt.", "r²SCAN+rVV10": -0.65, "HSE06-D3(BJ)": -0.83, "rev-vdW-DF2": -0.51, "RPBE": 0.35, "ωB97M-V": -0.78}, {"member": "hydroxylated wurtzite ZnO(10-10), with 3.0 terminal OH, 3.0 bridging OH and 3.0 H₂O per nm²", "note": "Its own record lists a doubt. ", "r²SCAN+rVV10": -0.91, "HSE06-D3(BJ)": -1.02, "rev-vdW-DF2": -0.74, "RPBE": 0.12, "ωB97M-V": -0.99}, {"member": "hydroxylated α-Al₂O₃(0001), with 15.3 bridging OH per nm²", "note": "Its own record lists a doubt. ", "r²SCAN+rVV10": -0.92, "HSE06-D3(BJ)": -1.25, "rev-vdW-DF2": -0.88, "RPBE": 0.68, "ωB97M-V": -1.09}, {"member": "hydroxylated β-Ga₂O₃(010), with 5.8 terminal OH and 5.8 bridging OH per nm²", "note": "Its own record lists a doubt. ", "r²SCAN+rVV10": -0.85, "HSE06-D3(BJ)": -0.98, "rev-vdW-DF2": -0.64, "RPBE": 0.54, "ωB97M-V": -0.98}, {"member": "zinc-blende ZnS(110), with one H₂S for each top Zn, a third of them split into SH and H", "r²SCAN+rVV10": -0.23, "HSE06-D3(BJ)": -0.5, "rev-vdW-DF2": -0.25, "RPBE": 0.42, "ωB97M-V": -0.42}, {"member": "α-cristobalite SiO₂(101) with 4.9 NH₂ per nm²", "note": "Its own record lists a doubt.", "r²SCAN+rVV10": -0.34, "HSE06-D3(BJ)": -0.49, "rev-vdW-DF2": -0.28, "RPBE": 0.63, "ωB97M-V": -0.43}, {"member": "α-cristobalite SiO₂(101) with 4.9 single silanols per nm²", "note": "In RPBE another of its products lies lower.", "r²SCAN+rVV10": -0.65, "HSE06-D3(BJ)": -0.78, "rev-vdW-DF2": -0.55, "RPBE": 0.24, "ωB97M-V": -0.72}, {"member": "α-quartz SiO₂(0001) with 9.7 geminal silanols per nm²", "note": "Its own record lists a doubt.", "r²SCAN+rVV10": -0.37, "HSE06-D3(BJ)": -0.41, "rev-vdW-DF2": -0.24, "RPBE": 0.57, "ωB97M-V": -0.45}, {"member": "β-Si₃N₄(0001) with 6.0 NH₂ and 6.0 NH per nm²", "note": "Its own record lists a doubt.", "r²SCAN+rVV10": -0.33, "CCSD(T) on a cluster": -0.46, "HSE06-D3(BJ)": -0.55, "rev-vdW-DF2": -0.28, "RPBE": 0.59, "ωB97M-V": -0.42}], "agreement": {"margin": 0.03, "all methods but RPBE and CCSD(T) on a cluster and ωB97M-V on a cluster": {"on_each_member's_sign": {"agree": 24, "disagree": 3, "too_close_to_tell": 2}, "on_each_pair's_order": {"agree": 366, "disagree": 12, "too_close_to_tell": 28}}, "all methods": {"on_each_member's_sign": {"agree": 2, "disagree": 24, "too_close_to_tell": 3}, "on_each_pair's_order": {"agree": 288, "disagree": 77, "too_close_to_tell": 41}}, "rev-vdW-DF2 against r²SCAN+rVV10": {"on_each_member's_sign": {"agree": 28, "disagree": 0, "too_close_to_tell": 1}, "on_each_pair's_order": {"agree": 372, "disagree": 3, "too_close_to_tell": 31}, "mean_difference": 0.0893, "mean_absolute_difference_as_percent_of_the_mean_size": 15.5, "mean_absolute_difference_in_changes_between_members_as_percent_of_their_mean_size": 18.2}, "HSE06-D3(BJ) against r²SCAN+rVV10": {"on_each_member's_sign": {"agree": 22, "disagree": 3, "too_close_to_tell": 2}, "on_each_pair's_order": {"agree": 319, "disagree": 5, "too_close_to_tell": 27}, "mean_difference": -0.226, "mean_absolute_difference_as_percent_of_the_mean_size": 29.9, "mean_absolute_difference_in_changes_between_members_as_percent_of_their_mean_size": 17.7}, "ωB97M-V against r²SCAN+rVV10": {"on_each_member's_sign": {"agree": 24, "disagree": 0, "too_close_to_tell": 2}, "on_each_pair's_order": {"agree": 294, "disagree": 0, "too_close_to_tell": 31}, "mean_difference": -0.115, "mean_absolute_difference_as_percent_of_the_mean_size": 15.0, "mean_absolute_difference_in_changes_between_members_as_percent_of_their_mean_size": 6.7}, "RPBE against r²SCAN+rVV10": {"on_each_member's_sign": {"agree": 6, "disagree": 20, "too_close_to_tell": 3}, "on_each_pair's_order": {"agree": 297, "disagree": 63, "too_close_to_tell": 46}, "mean_difference": 1.05, "mean_absolute_difference_as_percent_of_the_mean_size": 141.6, "mean_absolute_difference_in_changes_between_members_as_percent_of_their_mean_size": 60.1}, "CCSD(T) on a cluster against r²SCAN+rVV10": {"on_each_member's_sign": {"agree": 2, "disagree": 0}, "on_each_pair's_order": {"agree": 1, "disagree": 0}, "mean_difference": -0.135, "mean_absolute_difference_as_percent_of_the_mean_size": 27.6, "mean_absolute_difference_in_changes_between_members_as_percent_of_their_mean_size": 3.1}}}]}